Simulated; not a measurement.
{"formula": "La2CoNiSn4", "space_group": "Amm2", "property": "relaxed structure and formation energy", "method": {"name": "r²SCAN", "program": "dft", "known_error": "On magnetic metals in our tests, it missed measured formation enthalpies by 0.08 eV per atom and volumes by 2% on average. Its competing phases and elements may have used any of our builds. Put on one zero, their energies agreed within 0.13 meV per atom in nine of ten, but about one magnetic run in fifty ended in another state."}, "notes": ["A learned potential took the relaxation's first steps, and DFT finished it. No distortion of lower symmetry was looked for, except any that an order of spins or orbitals brings, so the crystal may be unstable against one.", "The values with spin–orbit coupling rest on a further run, with no atom moved and the spins started along c. All the others leave it out.", "The hull is built from a list of measured and predicted phases of these elements, in the same method. Most of those were relaxed by a learned potential and then loosely by DFT, which in a few left the potential's cell as it was.", "In our tests the cohesive energies of 22 transition metals missed by 0.4 eV per atom on average, and a compound carries its elements' errors in proportion.", "The states at the Fermi level are averaged over about 0.1 eV.", "A label such as La1 counts that element's sites, in the structure's order.", "Our list of phases has no other structure of this formula, so none was compared.", "r²SCAN puts the magnetic metals Cr, Fe and Co too low in energy beside many of their compounds, so one that has been made can seem unstable, most of all where that element is among its competing phases. In our tests, the formation energies of CoSb, Co₂P, Zr₂Co, HfCo₂, FeGe, FeSi and Cr₃Si lay about 0.1 to 0.2 eV per atom above measured ones, but those of Pt's alloys with Cr or Fe (CrPt₃, FePt, FePt₃ and Fe₃Pt) lay about as far below. r²SCAN puts grey tin, the reference for Sn, about 0.1 eV per atom too far below white tin, the metal (against the real difference in Mehl et al., arXiv:2010.07168). So a metal's formation energy can be about 0.1 eV too high for each Sn atom, as our fit to measured intermetallics also finds, with a wide scatter. That changes its energy above the hull only where elemental Sn is a competing phase."], "caution": "Some of these results are doubtful; see the notes after them.", "values": {"formation_energy_eV_per_atom": -0.612, "energy_above_hull_meV_per_atom": 14, "cohesive_energy_eV_per_atom": 4.4, "band_gap_eV": 0.0, "states_at_fermi_level_per_eV_per_atom": 0.32, "unenhanced_sommerfeld_coefficient_mJ_per_K2_per_mol_of_atoms": 0.75, "density_g_per_cm3": 7.61, "volume_Å3_per_atom": 23.74, "magnetic_order": "antiferromagnetic", "kind_of_order_is_decided_in_this_method": true, "net_moment_μB_per_formula_unit": 0.0, "formation_energy_with_spin_orbit_eV_per_atom": -0.614, "band_gap_with_spin_orbit_eV": 0.0, "states_at_fermi_level_with_spin_orbit_per_eV_per_atom": 0.32, "dimensions_of_bonding": 3, "is_polar": true, "nearest_neighbours_Å": {"Ni–Sn": 2.47, "Co–Sn": 2.5, "La–Sn": 3.4}, "neighbours": {"La1": "10 Sn at 3.40 to 3.64 Å and 4 Ni at 3.47 Å", "La2": "10 Sn (2 at 3.43, 6 at 3.44 and 2 at 3.72 Å) and 4 Co at 3.44 Å", "Co": "5 Sn (1 at 2.50 and 4 at 2.63 Å) and 4 La at 3.44 Å", "Ni": "5 Sn (1 at 2.47 and 4 at 2.58 Å) and 4 La at 3.47 Å", "Sn1 and Sn4": "2 Ni at 2.58 Å, 2 Co at 2.63 Å, 4 Sn at 3.20 Å and 4 La at 3.42 to 3.44 Å [distorted cuboctahedron]", "Sn2": "1 Co at 2.50 Å, 2 Sn at 2.84 Å and 6 La (4 at 3.44 and 2 at 3.64 Å)", "Sn3": "1 Ni at 2.47 Å, 2 Sn at 2.84 Å and 6 La (4 at 3.40 and 2 at 3.72 Å)"}, "lowest_mixture_of_other_formulas": [{"formula": "La2NiSn4", "space_group": "Amm2", "share_of_atoms": 0.875, "formation_energy_eV_per_atom": -0.716, "structure_is_from": "the Materials Project"}, {"formula": "Co", "share_of_atoms": 0.125}], "energy_above_that_mixture_meV_per_atom": 14}, "structure": {"cell": {"a": 4.538, "b": 4.527, "c": 18.492}, "sites": [["La", "2a", 0, 0, 0], ["La", "2b", 0.5, 0, 0.2212], ["Co", "2a", 0, 0, 0.7892], ["Ni", "2b", 0.5, 0, 0.428], ["Sn", "2a", 0, 0, 0.3612], ["Sn", "2a", 0, 0, 0.6542], ["Sn", "2b", 0.5, 0, 0.5617], ["Sn", "2b", 0.5, 0, 0.8606]], "relaxed_in": "r²SCAN", "before_relaxation": {"source": "a calculated one from the Open Quantum Materials Database", "space_group": "Amm2", "cell": {"a": 4.573, "b": 4.532, "c": 18.23}, "sites": [["La", "2a", 0, 0, 0], ["La", "2b", 0.5, 0, 0.2199], ["Co", "2a", 0, 0, 0.7934], ["Ni", "2b", 0.5, 0, 0.4282], ["Sn", "2a", 0, 0, 0.3599], ["Sn", "2a", 0, 0, 0.6586], ["Sn", "2b", 0.5, 0, 0.5636], ["Sn", "2b", 0.5, 0, 0.8589]]}}, "notes_on_the_results": {"notes": ["The formation energy is relative to double hcp La, ferromagnetic fcc Co (lower in r²SCAN than its usual form), ferromagnetic fcc Ni and grey Sn.", "Only some starts reach its moments, and DFT often gives such a metal moments that the real one lacks, so this one's may not be real.", "In its magnetic order, a distortion shifts atoms by up to 0.04 Å, which is averaged out in the structure that is given."]}, "run_times": {"relaxation_and_ground_state": ["The learned potential PET-OMat, first guess at the structure, which DFT may not use (8 atoms): 9 s on 4 vCPUs (AMD EPYC).", "r²SCAN single point, 10 runs (8 atoms): from 17 s (160 k-points, light settings) to 69 s (288 k-points, spin-polarised, light settings) on 4 vCPUs (AMD EPYC), summing to 5.6 min.", "r²SCAN single point, 11 runs (16 atoms): from 14 s (144 k-points, light settings) to 88 s (252 k-points, spin-polarised) on 16 vCPUs (AMD EPYC), summing to 5.8 min.", "r²SCAN relaxation, 5 runs: from 16 s (8 atoms, 216 k-points, 5 steps) to 2.0 min (16 atoms, 252 k-points, spin-polarised, 4 steps) on 16 vCPUs (AMD EPYC), summing to 5.0 min.", "r²SCAN single point with band energies (16 atoms, 252 k-points, bands at 181 k-points, spin-polarised): 3.4 min on 16 vCPUs (AMD EPYC).", "r²SCAN single point with density of states (16 atoms, 48 k-points, 384-point k-mesh for the density of states, spin-polarised): 56 s on 16 vCPUs (AMD EPYC).", "r²SCAN+SOC single point with density of states (16 atoms, 48 k-points, 384-point k-mesh for the density of states): 2.2 min on 16 vCPUs (AMD EPYC).", "Together these used 5.0 vCPU-hours."]}}